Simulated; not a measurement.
{"molecule": "Sc(SiH3)Cl2", "what": "The cross section and rate for the ionisation of dichloro(silyl)scandium by electrons, with its polarisability, in the gas", "formula": "H3Cl2ScSi", "ligands": {"SiH3": "silyl"}, "about": "Each species is calculated as one molecule in vacuum, in its lowest form found. Molecules are chosen to fill series, and some have never been made.", "series": ["The ions of M(SiH3)Cl2, in the gas", "The ions of ScCl2X, in the gas", "The ions of Sc(SiH3)₃₋ₙClₙ, in the gas"], "method": {"structure": "The lowest form found of the neutral, a singlet, from starts that the learned potential OrbMol-v2 proposed. It was relaxed in ωB97X-D3(BJ), in PySCF.", "cross_section": "The binary-encounter-Bethe (BEB) model of Kim and Rudd (Phys. Rev. A 50, 3954), a formula with no fitted constant, on the binding and kinetic energies of Hartree–Fock orbitals from PySCF 2.15.1. Those are in def2-TZVP. The level with the largest share (97%) of the orbital that ωB97X-D3(BJ)'s ion lacks is moved to ωB97M-V's vertical ionisation energy, as is any that lies above that, and the others keep Hartree–Fock's energies, which are often too deep. The rates depend strongly on those levels, so they're rougher than the peak. It's the total over all the ions that a collision gives, but leaves out excitation followed by autoionisation. Orbitals of like energies are listed together. Atoms beyond Ne have that basis uncontracted, and SBKJC core potentials, after Huo and Kim (Chem. Phys. Lett. 319, 576). Ionisation from those cores is left out.", "on_G₀W₀'s_levels": "The same sum, on ωB97X-D3(BJ)'s orbitals in that basis, with their binding energies from PySCF's G₀W₀ (density-fitted, by analytic continuation), and with no level moved. Each estimates a band of the photoelectron spectrum, without spin–orbit coupling, though beyond about 20 eV a real band often breaks up into satellites. Levels that DFT puts deeper than 40 eV only keep DFT's energies, and are marked so. A level's make-up is Löwdin's, in the free atoms' orbitals.", "dipole_and_polarisability": "ωB97M-V without its VV10 term, in PySCF, with all electrons in x2c-TZVPPall and diffuse functions. The polarisability is the electronic part alone, from the dipole in small static fields."}, "checks_against_measurements": ["On 1 measured peak cross section of a transition metal's compound, BEB on Hartree–Fock's levels is off by 0.30 Å² (2.0%), but that is too few to judge. BEB on G₀W₀'s levels is off by 9.7%.", "The rates, and the cross sections away from the peak, aren't checked.", "On 23 measured first photoelectron bands of transition metals' compounds (mostly closed shells), G₀W₀ is off by a mean of 0.25 eV (2.6%) and at most 0.7 eV, which passes the limit of 5% that was set beforehand. Their deeper levels aren't checked.", "On 16 measured polarisabilities (of hydrides, halides, three metallocenes and OsO4), ωB97M-V is off by a mean of 0.31 Å³ (3.6%), which passes the limit of 6% that was set beforehand, as do its trends. It had no case like this one, so this counts as unchecked."], "vertical_ionisation_energy_eV": {"ωB97M-V": 9.34, "PBE0-D3(BJ)": 9.12, "r²SCAN-D4": 8.97, "B2GP-PLYP-D3(BJ)": 9.17, "CCSD(T)": 9.28}, "Hartree–Fock_orbitals_[binding_eV,kinetic_eV,electrons]": [[9.8, 19.0, 2, "moved to the ionisation energy"], [12.6, 19.8, 2], [12.8, 14.8, 2], [13.0, 17.3, 2], [13.0, 22.0, 6], [13.7, 27.4, 2], [14.4, 25.0, 2], [19.1, 8.8, 2], [29.2, 15.8, 4], [46.5, 57.1, 6], [74.2, 32.6, 2]], "BEB_cross_section_Å²": {"10 eV": 0.137, "12 eV": 0.559, "15 eV": 2.36, "20 eV": 6.06, "30 eV": 10.6, "50 eV": 13.6, "70 eV": 14.0, "100 eV": 13.2, "200 eV": 10.1, "500 eV": 5.74, "1000 eV": 3.44}, "its_peak": {"eV": 65, "Å²": 14.0}, "BEB_rate_coefficient_for_Maxwellian_electrons_m³_per_s": {"kT = 2 eV": {"value": 3.9e-16, "with_the_methods'_highest_and_lowest_ionisation_energies": [3.9e-16, 4.5e-16]}, "kT = 3 eV": {"value": 3.2e-15, "with_the_methods'_highest_and_lowest_ionisation_energies": [3.2e-15, 3.5e-15]}, "kT = 5 eV": {"value": 2.1e-14, "with_the_methods'_highest_and_lowest_ionisation_energies": [2.1e-14, 2.2e-14]}, "kT = 10 eV": {"value": 1.1e-13, "with_the_methods'_highest_and_lowest_ionisation_energies": [1.1e-13, 1.1e-13]}}, "on_G₀W₀'s_levels": {"G₀W₀_levels_[binding_eV,kinetic_eV,electrons,make-up]": [[9.3, 22.1, 2, "58% Si 3p"], [12.0, 21.1, 2, "70% Cl 3p"], [12.3, 16.6, 4, "41% H 1s, 28% Si 3p"], [12.3, 20.3, 2, "72% Cl 3p"], [12.3, 23.2, 4, "87% Cl 3p"], [12.7, 28.8, 2, "88% Cl 3p"], [13.4, 26.4, 2, "85% Cl 3p"], [17.4, 8.9, 2, "51% Si 3s, 42% H 1s"], [24.5, 16.0, 4, "90% Cl 3s"], [40.8, 56.5, 6, "99% Sc 3p", "DFT's"], [63.7, 32.3, 2, "98% Sc 3s", "DFT's"]], "BEB_cross_section_Å²": {"10 eV": 0.127, "12 eV": 0.522, "15 eV": 3.02, "20 eV": 7.05, "30 eV": 11.9, "50 eV": 15.1, "70 eV": 15.4, "100 eV": 14.5, "200 eV": 11.0, "500 eV": 6.23, "1000 eV": 3.72}, "its_peak": {"eV": 64, "Å²": 15.4}, "BEB_rate_coefficient_for_Maxwellian_electrons_m³_per_s": {"kT = 2 eV": 4.5e-16, "kT = 3 eV": 3.8e-15, "kT = 5 eV": 2.5e-14, "kT = 10 eV": 1.2e-13}, "agreement": "Its first level, at 9.33 eV, is within 1% of ωB97M-V's vertical ionisation energy. Its peak is 10% above that on Hartree–Fock's levels, and its rate at kT = 3 eV is 19% above theirs."}, "in_ωB97M-V": {"dipole_moment_D": 0.65, "mean_polarisability_Å³": 14.9}, "atoms_in_ωB97X-D3(BJ)_Å": "Sc 0.000 0.000 0.000; Si -2.094 0.609 1.557; H -1.648 0.862 2.960; H -2.828 1.831 1.121; H -3.097 -0.494 1.632; Cl 0.805 1.688 -1.291; Cl 0.801 -2.112 0.247", "run_times": ["ωB97X-D3(BJ) relaxations of a neutral species, with its vibrations, and its single points in four functionals and with spin–orbit coupling, and its ions at that structure, its Hartree–Fock orbitals and its dipole in small fields, in PySCF (7 atoms): 526 s on 4 vCPUs (Intel Xeon).", "ωB97X-D3(BJ) single points of a neutral and its cation, with the neutral's Hartree–Fock orbitals and G0W0 levels, in PySCF (7 atoms): 43 s on 4 vCPUs (Intel Xeon)."]}